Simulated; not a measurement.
{"formula": "Ni6In2AlSn3", "space_group": "Pmm2", "property": "Bader charges", "method": {"name": "r²SCAN, with Bader's analysis of the density", "program": "our DFT code", "known_error": "In our tests on over 100 crystals, our DFT code's and VASP's mean charges of an element differed by 0.01 e in the median, and by about 0.3 e at most, in perchlorates, where our DFT code's match a calculation with all the electrons."}, "notes": ["Sites are numbered by element in the order of the structure's list, and are given only where an element's atoms differ by 0.05 e or more.", "A Bader charge is not an oxidation state: in a salt it's usually smaller, and in an alloy it also counts how the atoms share the space.", "Our own script averages the atoms' charges, and gives any maximum of the density on a bond between two like atoms of a non-metal or metalloid to those atoms.", "Electrons between the atoms, as in an electride, count as an atom's unless the density has a maximum there.", "The values leave out spin–orbit coupling."], "values": {"mean_charges_e": {"Ni": -0.51, "In": 0.33, "Al": 1.43, "Sn": 0.33}, "charges_of_unlike_sites_e": {"Ni1": -0.67, "Ni2": -0.36, "Ni3": -0.64, "Ni4": -0.38, "In1": 0.29, "In2": 0.36, "Sn1": 0.45, "Sn2": 0.45, "Sn3": 0.08}, "mean_basin_volumes_Å3": {"Ni": 13.8, "In": 19.1, "Al": 10.2, "Sn": 21.9}}, "structure": {"cell": {"a": 4.273, "b": 5.152, "c": 8.955}, "sites": [["Ni", "1a", 0, 0, 0], ["Ni", "1b", 0, 0.5, 0.4872], ["Ni", "2g", 0, 0.243, 0.2397], ["Ni", "2g", 0, 0.2489, 0.742], ["In", "1c", 0.5, 0, 0.8353], ["In", "1d", 0.5, 0.5, 0.657], ["Al", "1c", 0.5, 0, 0.1599], ["Sn", "1a", 0, 0, 0.4934], ["Sn", "1b", 0, 0.5, 0.9902], ["Sn", "1d", 0.5, 0.5, 0.3156]], "relaxed_in": "r²SCAN", "starting_structure": "a calculated one, made by putting other elements into a structure from the Materials Project or the Crystallography Open Database and relaxing it with the learned potential PET-OMat"}, "ground_state": {"method": "r²SCAN", "program": "our DFT code", "energy_above_hull_meV_per_atom": 58, "magnetic_order": "none"}, "run_times": {"this_property": ["Our DFT code, r²SCAN single point with Bader charges (12 atoms, 448 k-points): 68 s on 4 vCPUs (AMD EPYC)."]}}